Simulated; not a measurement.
{"formula": "Y5Co2Pd", "space_group": "I4/mcm", "property": "electric field gradients and quadrupole couplings", "method": {"name": "r²SCAN", "program": "our DFT code", "known_error": "In our tests on 74 crystals, none a known magnet or with a U, 83 quadrupole couplings lay typically 10% from the measured ones, but small ones can be far off, and in four salts with nearly degenerate d orbitals Fe's Mössbauer splittings were mostly 1.6 to 3 times too large."}, "notes": ["The gradients are for atoms at rest. Vzz is the tensor's principal value of largest size. A coupling is the size of eQVzz/h, for the isotope's tabulated quadrupole moment Q (Stone, IAEA, INDC(NDS)-0833, 2021). A site's number counts its element's sites in the structure's order.", "The gradient at Pd is what is left of large parts that cancel. In our repeats of gradients over 0.3 × 10²¹ V/m² that passed our other checks, our DFT code's and VASP's sizes differed by over a quarter at 3 of 36 sites of Pd and 12 of 55 of Pt.", "The remaining notes are on the crystal's structure and ground state.", "r²SCAN puts the magnetic metals Cr, Fe and Co too low in energy beside many of their compounds, so one that has been made can seem unstable, most of all where that element is among its competing phases.", "r²SCAN can give a metal moments that are too large, or that the real one lacks, and can choose the wrong order."], "caution": "Some of these results are doubtful; see the notes after them.", "structure": {"cell": {"a": 7.211, "c": 14.474}, "sites": [["Y", "4c", 0, 0, 0], ["Y", "16l", 0.1752, 0.6752, 0.1409], ["Co", "8h", 0.392, 0.892, 0], ["Pd", "4a", 0, 0, 0.25]], "relaxed_in": "r²SCAN", "starting_structure": "a calculated one from the Alexandria database"}, "values": {"sites": {"Y1": {"Vzz_1e21_V_per_m2": 5.91, "asymmetry": 0.17}, "Y2": {"Vzz_1e21_V_per_m2": 1.57, "asymmetry": 0.24}, "Co": {"Vzz_1e21_V_per_m2": 3.52, "asymmetry": 0.88, "Vzz_axis": "at right angles to c", "isotope": "59Co", "quadrupole_coupling_size_MHz": 35.8, "highest_NQR_line_MHz": 7.03}, "Pd": {"Vzz_1e21_V_per_m2": -5.79, "asymmetry": 0.52, "isotope": "105Pd", "quadrupole_coupling_size_MHz": 92.4, "highest_NQR_line_MHz": 26.5}}}, "ground_state": {"method": "r²SCAN", "program": "our DFT code", "energy_above_hull_meV_per_atom": 36, "magnetic_order": "antiferromagnetic"}, "notes_on_the_results": {"notes": ["By Löwdin's projections, Co's d orbitals hold 7.91 electrons, and dxy + dx²−y² − (dxz + dyz)/2 − dz² is +0.15, with z along the axis of Vzz. These counts move charge from anions to cations, so they compare only between sites with like neighbours, and to about 0.03 electron. A positive imbalance makes Vzz more positive, but uneven p orbitals, which aren't counted, often outweigh it.", "At Y1, Y2 and Pd, a coarser mesh of k-points may change the gradient by up to a quarter, or by 0.04 × 10²¹ V/m² where it is small.", "The gradients are those of the magnetic state, whose order, uneven filling of the orbitals or slight distortion can give a site a gradient or an asymmetry that the structure's symmetry forbids. Where it makes a site's atoms differ, the largest is given. Vzz runs from −1.50 to +3.52 at Co and from +1.14 to +1.57 at Y2. An NQR line leaves out the hyperfine field of that order, which would split it.", "Where the asymmetry is near 1, Vzz's sign and axis say little.", "The remaining notes are on the crystal's structure and ground state.", "In its magnetic order, a distortion strains the crystal by up to 0.6%, which is averaged out in the structure that is given."]}, "run_times": {"this_property": ["Our DFT code, r²SCAN single point with electric field gradients, with its SCF unconverged (32 atoms, 144 k-points, spin-polarised): 15 min on 16 vCPUs (AMD EPYC).", "Our DFT code, r²SCAN single point with electric field gradients (32 atoms, 144 k-points, spin-polarised): 6.5 min on 16 vCPUs (AMD EPYC).", "Our DFT code, r²SCAN single point with electric field gradients, 2 runs (32 atoms, 72 k-points, spin-polarised): 14 to 17 min each on 32 vCPUs (AMD EPYC).", "Our DFT code, r²SCAN single point, with its SCF unconverged (32 atoms, 128 k-points, spin-polarised): 14 min on 16 vCPUs (AMD EPYC).", "Our DFT code, r²SCAN single point (32 atoms, 128 k-points, spin-polarised): 24 min on 32 vCPUs (Intel Xeon).", "Together these used 39 vCPU-hours."]}}